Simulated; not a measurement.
{"formula": "CaSc2MoO6", "space_group": "P1", "property": "dielectric response", "method": {"name": "r²SCAN+U (U = 2.7 eV on Mo) finite displacements for the vibrations and the Born charges, by forces and Berry phases, and HSE06 perturbation theory for the electronic permittivity, at 0 K, in its magnetic order", "program": "dft", "known_error": "In our tests of this method on magnetic insulators in which HSE06 gave a value, most of them with a U, the electronic permittivity was typically 5% from the measured one (12 crystals, whose mean errors reached 10%), and the static one typically 7% (15, many measured at room temperature, whose mean errors reached 21%), but no tested crystal had a moment on a 4d or 5d metal."}, "notes": ["Perturbation theory here doesn't take r²SCAN with spin, so the electronic permittivity is HSE06's, on the same structure.", "The indices and the reflectance, at normal incidence, hold well below the gap and above the vibrations, and the polarisability is by Clausius and Mossotti's relation. A single permittivity is a mean over directions, and the single index and the reflectance follow from the mean electronic permittivity. The principal indices are listed lowest first, and the birefringence is their spread.", "Tensors have x along a and y in the plane of a and b, and a Born tensor is that of the atom at its site's listed position, with a row for each direction of the field. An element's sites are numbered in the structure's order.", "The listed frequencies are harmonic, at Γ and transverse, with each degenerate set given once. Stability away from Γ wasn't calculated.", "The static permittivity is for a cell that keeps its shape, so it leaves out any part from a piezoelectric strain.", "The remaining notes are on the crystal's structure and ground state.", "The gap in r²SCAN+U may be too narrow, but a U on Mo or W can also open a gap in a crystal that is really a metal.", "r²SCAN+U can choose the wrong magnetic order, or give one to a crystal that really has none."], "structure": {"cell": {"a": 5.402, "b": 5.411, "c": 5.706, "alpha": 90.46, "beta": 117.46, "gamma": 119.41}, "sites": [["Ca", "1a", 0, 0, 0], ["Sc", "1a", 0.5546, 0.2761, 0.827], ["Sc", "1a", 0.5669, 0.7886, 0.3512], ["Mo", "1a", 0.9635, 0.4772, 0.444], ["O", "1a", 0.0735, 0.4322, 0.1578], ["O", "1a", 0.0816, 0.2066, 0.6329], ["O", "1a", 0.4554, 0.8895, 0.6401], ["O", "1a", 0.5085, 0.0829, 0.1515], ["O", "1a", 0.7372, 0.6491, 0.1602], ["O", "1a", 0.7655, 0.5666, 0.6336]], "relaxed_in": "r²SCAN+U (U = 2.7 eV on Mo)", "starting_structure": "a calculated one from the Alexandria database"}, "values": {"static_permittivity": 16.3, "electronic_permittivity": 4.26, "ionic_permittivity": 12.0, "refractive_index": 2.06, "principal_refractive_indices": [2.011, 2.071, 2.106], "birefringence": 0.095, "reflectance_below_the_gap": 0.12, "electronic_polarisability_Å3_per_formula_unit": 15.3, "static_permittivity_tensor": [[16.5, -0.8, -0.8], [-0.8, 15.8, -1.4], [-0.8, -1.4, 16.5]], "electronic_permittivity_tensor": [[4.35, -0.09, -0.06], [-0.09, 4.33, -0.06], [-0.06, -0.06, 4.08]], "born_charges_e": [{"site": "Ca", "mean": 2.57, "tensor": [[2.62, -0.2, 0.01], [0.14, 2.62, -0.06], [0, -0.02, 2.49]]}, {"site": "Sc1", "mean": 4.03, "tensor": [[3.77, 0.05, -0.07], [-0.34, 3.77, -0.07], [-0.01, 0.01, 4.57]]}, {"site": "Sc2", "mean": 3.88, "tensor": [[4.39, 0.24, -0.11], [-0.34, 4.41, 0.01], [-0.19, -0.12, 2.84]]}, {"site": "Mo", "mean": 4.46, "tensor": [[4.89, -0.6, -0.28], [-0.19, 4.43, -0.4], [-0.26, -0.46, 4.06]]}, {"site": "O1", "mean": -2.48, "tensor": [[-2.98, -0.46, 0.32], [-0.46, -1.96, -0.24], [0.19, -0.33, -2.48]]}, {"site": "O2", "mean": -2.51, "tensor": [[-2.62, 0.47, -0.85], [0.57, -2.74, 0.69], [-0.93, 0.71, -2.17]]}, {"site": "O3", "mean": -2.47, "tensor": [[-2.44, -0.04, 0.24], [0.01, -2.76, -0.91], [0.27, -1.01, -2.21]]}, {"site": "O4", "mean": -2.42, "tensor": [[-1.81, -0.21, -0.35], [-0.19, -3.03, 0.16], [-0.4, 0.29, -2.42]]}, {"site": "O5", "mean": -2.53, "tensor": [[-2.76, 0.73, 0.33], [0.75, -2.38, 0.29], [0.36, 0.3, -2.46]]}, {"site": "O6", "mean": -2.53, "tensor": [[-3.05, 0.03, 0.77], [0.07, -2.34, 0.53], [0.98, 0.63, -2.21]]}], "infrared_active_frequencies_cm-1": [173, 219, 228, 235, 245, 254, 274, 280, 284, 302, 316, 333, 346, 355, 367, 386, 409, 423, 439, 452, 467, 505, 515, 521, 535, 634, 654], "permittivity_that_each_adds": [0.38, 0.64, 0.15, 0.2, 0.09, 0.16, 0.48, 0.03, 2.11, 0.67, 1.3, 0.12, 0.99, 0.74, 0.07, 0.48, 0.5, 0.05, 1.33, 0.8, 0.49, 0.13, 0.02, 0.09, 0.01, 0.01, 0.0], "other_optical_frequencies_cm-1": [], "highest_polar_longitudinal_frequency_cm-1": 736}, "ground_state": {"method": "r²SCAN+U", "program": "dft", "energy_above_hull_meV_per_atom": 74, "magnetic_order": "antiferromagnetic"}, "notes_on_the_results": {"notes": ["Of the 12.0 that the ions add to the mean permittivity, 2.11 comes from the vibration at 284 cm⁻¹ (kinetic energy 57% Sc and 42% O), 1.33 from that at 439 cm⁻¹ (85% O) and 1.30 from that at 316 cm⁻¹ (68% O and 27% Sc). The lowest vibration that adds 0.1 or more is at 173 cm⁻¹ (46% Ca, 24% Sc and 21% Mo), and adds 0.38. The polar vibrations' mean frequency, weighted by what each adds and taken over inverse squares, is 309 cm⁻¹.", "The lowest optical vibration's kinetic energy is 46% Ca, 24% Sc and 21% Mo, and the highest one's 100% O.", "For comparison, the crystal was relaxed again and calculated wholly in PBEsol, with a U of 4.38 eV on Mo. Its volume there is 1.4% smaller. Its gap on the k-mesh is then 1.82 eV. That gives a mean electronic permittivity of 4.86 and a static one of 17.3, with the lowest vibration at 170 cm⁻¹. That relaxation, and any run in PBEsol with phonons or Berry phases, count in this record's times, but not in its values."]}, "run_times": {"this_property": ["r²SCAN+U finite-difference Γ-point phonons with their ground state (20 atoms, 60 k-points, spin-polarised): 25 min on 16 vCPUs (Intel Xeon).", "r²SCAN+U single point with Berry-phase polarisation, 61 runs (20 atoms, 120 k-points, spin-polarised): 26 to 82 s each on 16 vCPUs, summing to 53 min.", "HSE06 single point (20 atoms, 18 k-points, spin-polarised): 5.3 min on 16 vCPUs (Intel Xeon).", "HSE06 DFPT permittivity and Born charges with their ground state (20 atoms, 18 k-points, further k-points of its own for the field's response, spin-polarised): 4.6 min on 32 vCPUs (Intel Xeon).", "PBEsol+U single point, 4 runs (20 atoms, spin-polarised): from 29 s (24 k-points, light settings) to 58 s (36 k-points) on 4 vCPUs (Intel Xeon), summing to 2.7 min.", "PBEsol+U single point (20 atoms, 168 k-points, spin-polarised): 56 s on 16 vCPUs (Intel Xeon).", "PBEsol+U search for the lowest filling of the orbitals, 2 runs (20 atoms, 12 k-points, spin-polarised, light settings): 21 to 98 s each on 4 vCPUs (Intel Xeon).", "PBEsol+U relaxation (20 atoms, 36 k-points, spin-polarised, 9 steps): 44 s on 16 vCPUs (Intel Xeon).", "PBEsol+U single point with band energies, 2 runs (20 atoms, 168 k-points, spin-polarised): 29 s (bands at 15 k-points) and 99 s (bands at 145 k-points) on 16 vCPUs (Intel Xeon).", "PBEsol+U DFPT Γ-point phonons, permittivity and Born charges with their ground state (20 atoms, 64 k-points, further k-points of its own for the field's response, spin-polarised): 3.0 min on 16 vCPUs (Intel Xeon).", "Together these used 27 vCPU-hours."]}}